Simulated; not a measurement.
{"formula": "C6H4AgN3O3", "space_group": "P2_1/c", "property": "orbital make-up of the electronic states", "method": {"name": "r²SCAN+rVV10, with Löwdin's projections of the states", "program": "our DFT code", "known_error": "In our tests on 61 crystals, our DFT code and VASP agreed within 0.05 eV on a centre and 1 point on a share nine times in ten, but another choice of orbitals often changes a share by 10 to 60% of itself, and typically moves a centre by 0.1 eV, or by 0.3 for an early metal's d and 0.7 for a metal's p."}, "notes": ["Our DFT code projects the states on free atoms' orbitals, made orthogonal by Löwdin's method, and our own script averages over energy, so counts and shares are approximate.", "A shell's centre is the mean energy of the middle 80% of its filled states, over all its element's atoms, and its marks are the means around their 10% and 90% points. Its count includes its share of the bonds, so a formally empty shell has one too.", "Energies are from the valence-band top, and states are counted down to −12 eV. A shell may have gaps between its marks, so its centre is a mean and needn't be a level. Weight in a distant band can pull a mark far out, and the centre too.", "The shares of the highest filled and the lowest empty state are means over any states that are degenerate with them. Those within 0.3 eV can differ, since a flatter band nearby can outweigh that state.", "The rest of the states lies in shells that aren't named, such as most elements' outer s, or in no orbital, as between the atoms. Most metals' empty p shells aren't projected on, so their neighbours' counts and shares take in part of that weight.", "The remaining notes are on the crystal's structure and ground state.", "Another structure of this formula may hold other molecules, as an isomer does, and then isn't a form of the same compound.", "r²SCAN+rVV10 puts Cu's and Ag's filled d levels too high, so such a compound's gap is typically 0.6 to 1.1 eV too narrow, and can close."], "caution": "Some of these results are doubtful; see the notes after them.", "values": {"filled_shells": {"Ag 4d": {"electrons_per_atom": 9.9, "centre_eV": -1.56, "lower_mark_eV": -3.6, "upper_mark_eV": -0.5}, "C 2p": {"electrons_per_atom": 2.6, "centre_eV": -5.41, "lower_mark_eV": -9.6, "upper_mark_eV": -2.1}, "O 2p": {"electrons_per_atom": 4.5, "centre_eV": -3.65, "lower_mark_eV": -8.7, "upper_mark_eV": -0.7}, "N 2p": {"electrons_per_atom": 3.0, "centre_eV": -5.61, "lower_mark_eV": -8.8, "upper_mark_eV": -2.2}, "H 1s": {"electrons_per_atom": 0.7, "centre_eV": -6.35, "lower_mark_eV": -10.4, "upper_mark_eV": -3.8}}, "shares_within_0.3_eV_of_the_valence_band_top_percent": {"O 2p": 54, "Ag 4d": 37, "N 2p": 4, "C 2p": 2, "the rest": 3}, "shares_within_0.3_eV_of_the_conduction_band_bottom_percent": {"C 2p": 61, "N 2p": 33, "Ag 4d": 1, "O 2p": 1, "the rest": 4}, "shares_of_the_highest_filled_state_percent": {"O 2p": 51, "Ag 4d": 39, "N 2p": 5, "C 2p": 2, "the rest": 4}, "shares_of_the_lowest_empty_state_percent": {"C 2p": 62, "N 2p": 31, "Ag 4d": 1, "O 2p": 1, "the rest": 4}}, "structure": {"cell": {"a": 7.104, "b": 7.145, "c": 15.535, "beta": 108.16}, "sites": [["Ag", "4e", 0.2417, 0.1797, 0.1173], ["C", "4e", 0.0529, 0.1894, 0.9039], ["C", "4e", 0.1396, 0.0057, 0.3566], ["C", "4e", 0.1457, 0.1321, 0.4253], ["C", "4e", 0.2198, 0.6705, 0.8813], ["C", "4e", 0.3075, 0.5749, 0.0366], ["C", "4e", 0.3042, 0.7117, 0.9725], ["O", "4e", 0.2495, 0.1642, 0.7582], ["O", "4e", 0.4688, 0.0165, 0.8655], ["O", "4e", 0.4702, 0.5841, 0.7599], ["N", "4e", 0.0311, 0.5492, 0.6138], ["N", "4e", 0.229, 0.095, 0.5143], ["N", "4e", 0.417, 0.0885, 0.7875], ["H", "4e", 0.0737, 0.0445, 0.2864], ["H", "4e", 0.2185, 0.7741, 0.8304], ["H", "4e", 0.3686, 0.6526, 0.4945], ["H", "4e", 0.376, 0.5997, 0.1085]], "relaxed_in": "r²SCAN+rVV10", "starting_structure": "a measured one from the Crystallography Open Database"}, "ground_state": {"method": "r²SCAN+rVV10", "program": "our DFT code", "energy_above_hull_meV_per_atom": 514, "magnetic_order": "none"}, "notes_on_the_results": {"notes": ["What a shell has below the lowest energy that is counted, as in the 2s bands of N, O and F, is left out, so its count can be short. That limit may run through a band here, so the marks and centres of H 1s may depend on it.", "The remaining notes are on the crystal's structure and ground state.", "Another structure of this formula, a measured one (COD 2017939) in space group P-1, lies 290 meV per atom below the crystal."]}, "run_times": {"this_property": ["Our DFT code, r²SCAN+rVV10 single point with density of states (68 atoms, 48 k-points, 256-point k-mesh for the density of states): 4.2 min on 16 vCPUs (AMD EPYC)."]}}